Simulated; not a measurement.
{"formula": "ZrTi7N8", "space_group": "Fm-3m", "property": "core-level shift in X-ray photoemission", "of": {"line": "Zr 3d", "reference": "zirconium, in space group 194"}, "method": {"name": "r²SCAN without spin–orbit coupling, with a core electron lifted to the Fermi level on one atom in a supercell of 64 atoms, and the valence electrons relaxed (ΔSCF). Our own script subtracts the reference crystal's result", "program": "VASP 6.6.1", "known_error": "In our tests on 43 lines of metals it missed the measured shifts by 0.3 eV on average, and Pd's and Pt's in intermetallics were about 0.6 too high."}, "notes": ["A positive shift is a higher binding energy than the reference's. The initial-state part is from the level's depth in the ground state, and the screening part is positive where the hole is screened less well than in the reference. Satellites, vibrations and surfaces are left out.", "The level's depth is from the crystal's own cell, and the screening part from two runs of the supercell with the same settings, with the hole and without. There the hole's atom is a species of its own, and the others may have softer PAW files.", "The reference was calculated at its measured structure."], "structure": {"cell": {"a": 8.569}, "sites": [["Zr", "4a", 0, 0, 0], ["Ti", "4b", 0.5, 0.5, 0.5], ["Ti", "24d", 0, 0.25, 0.25], ["N", "8c", 0.25, 0.25, 0.25], ["N", "24e", 0.2561, 0, 0]], "relaxed_in": "r²SCAN", "starting_structure": "an ordered model of a disordered alloy, made by putting other elements into a structure from the Materials Project or the Crystallography Open Database and relaxing it with the learned potential PET-OMat"}, "values": {"binding_energy_from_the_fermi_level_eV": 179.41, "binding_energy_shift_eV": 0.61, "initial_state_part_eV": 0.15, "screening_part_eV": 0.46, "counted_from": "the Fermi level", "reference_counted_from": "the Fermi level"}, "ground_state": {"method": "r²SCAN", "program": "our DFT code", "energy_above_hull_meV_per_atom": 33, "magnetic_order": "none"}, "run_times": {"this_property": ["VASP, r²SCAN ground state with its core levels, 2 runs: 45 s (2 atoms, 5,733 k-points) and 2.2 min (16 atoms, 8×8×8 k-mesh) on 16 vCPUs (AMD EPYC).", "VASP, r²SCAN ΔSCF core-level binding energy from a ground state and a core-hole run, 2 runs: 9.2 min (36 atoms, 48 k-points) and 12 min (64 atoms, 54 k-points) on 16 vCPUs (AMD EPYC).", "Together these used 6.3 vCPU-hours.", "Its runs, timed or not, include those on its reference."]}}